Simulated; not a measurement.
{"material": "amorphous SiO₂ on Si", "family": "amorphous insulators on silicon, germanium and other cubic channels", "design": {"channel": "Si", "host": "Si", "guest": "Si", "share": 0.5, "nitrogen": 0}, "what": "one periodic stack of amorphous SiO₂ and Si(001), with two interfaces", "formula": "O102Si131", "method": "A stack is periodic, with two abrupt interfaces on Si(001), and has no native oxide, interlayer, hydrogen or fixed charge. The insulator has just enough extra anions to take the electrons of the faces' cut bonds. The insulator was melted and quenched between the faces by the learned potential PET-MAD, with every mass set to 25 u, under restraints that keep the channel whole, its back bonds free of anions, the anions apart and the film unpolarised. Then r²SCAN relaxed it for up to about eight steps at one k-point, with the channel's inner planes held, and lined up the two sides by the potentials at their atoms. The insulator's edges are medians over 6 cells of the glass alone, which PET-MAD quenched and r²SCAN relaxed. They are from PBE0 with 1/ε∞ of exact exchange, in one snapshot of PET-MAD's zero-point and 300 K vibrations. The channel's edges are HSE06's at r²SCAN's lattice, with the valence edge raised as spin–orbit coupling raises r²SCAN's. The code is our DFT code, but for the channel's lattice and spin–orbit shift and the glass's ε∞, which are VASP's.", "check_against_measurements": {"summary": "This method failed its check, against internal photoemission from one group on 12 channels and photoemission from seven groups on silicon. Between channels, a change in the insulator's conduction edge over the channel's valence edge was 0.68 eV off (root mean square), where 0.5 was allowed and predicting no change gives 0.70. A change of insulator was 0.69 eV off for electrons, against 0.64, and 0.87 for holes, against 0.92. Without silica, both were about twice as far off as predicting no change. Against internal photoemission, the conduction edges of insulators other than silica lay 0.5 eV too low on silicon, on average, and 0.5 eV too high on germanium. Barriers for holes were 0.7 eV too high on average, and Al₂O₃'s and HfO₂'s on silicon 0.9 to 2.3 eV too high. Nine of the alloy channels weren't compared, SiGe among them. The channel's gap, which the barrier for electrons subtracts, is unchecked, as are the density, the permittivity and the bonds.", "properties": {}}, "caveats": ["The potential feels no long-range field, and it sets where the ions near the interface end up, and so the interface's dipole. Melting eight pairs again in r²SCAN moved their mean barriers by up to 0.7 eV, and the standard errors leave that out.", "A stack has a gap if r²SCAN gives it over 0.3 eV at its one k-point. The others are averaged in, and the mean is unsound if they are the majority.", "By our own rule, a cell is partly crystallised if its cations' strongest Bragg peak is over half a perfect crystal's. Glassy ones have 0.15 to 0.4 of it, and some lie between.", "The hybrid's gaps of these glasses can miss those of real films by about 2 eV either way. Silica's is 9.9 eV against a measured 8.9 (Afanas'ev and Stesmans, 2000)."], "against_photoemission": "In this design's mean, the insulator's conduction edge over the channel's valence edge is within 0.1 eV of the median of 3 series of measurements (whose values span 0.2 eV), and the barrier for holes is 1.02 eV above the median of 5 series of measurements (whose values span 0.5 eV).", "this_stack": {"electron_barrier_ev": 3.425, "hole_barrier_ev": null, "r2scan_gap_at_one_k_point_ev": 1.171}, "mean_of_all_stacks": {"electron_barrier_ev": 3.196, "hole_barrier_ev": null, "percent_with_a_gap": 100.0}, "partly_crystallised": false, "strongest_bragg_peak_of_the_cations": 0.192, "mean_atom_of_the_channel_faces": {"bonds_to_insulator_anions": 2.0, "bonds_to_insulator_cations": 0.0, "bonds_along_the_face": 0.0, "share_with_under_four_bonds": 0.0}, "largest_force_left_ev_angstrom": 0.098, "quench_ps": 13.8, "structure_from_learned_potential": {"lattice_angstrom": [[10.88, 0.0, 0.0], [0.0, 10.88, 0.0], [0.0, 0.0, 33.313]], "sites_fractional": [["Si", 0.9806, 0.0168, 0.4152], ["Si", 0.2939, 0.3064, 0.4095], ["Si", 0.0197, 0.5225, 0.4047], ["Si", 0.2229, 0.7321, 0.3991], ["Si", 0.5022, 0.9968, 0.4055], ["Si", 0.7136, 0.2, 0.413], ["Si", 0.5023, 0.4999, 0.3981], ["Si", 0.723, 0.6821, 0.4156], ["Si", 0.1288, 0.3736, 0.3684], ["Si", 0.366, 0.1269, 0.3706], ["Si", 0.1029, 0.8824, 0.3698], ["Si", 0.3742, 0.6295, 0.3618], ["Si", 0.6289, 0.359, 0.3681], ["Si", 0.8646, 0.122, 0.3681], ["Si", 0.6298, 0.8551, 0.3728], ["Si", 0.8671, 0.6161, 0.3665], ["Si", 0.9978, 0.2478, 0.3284], ["Si", 0.2405, 0.0011, 0.329], ["Si", 0.9913, 0.7498, 0.3271], ["Si", 0.2468, 0.4982, 0.325], ["Si", 0.4961, 0.2423, 0.3271], ["Si", 0.7458, 0.9899, 0.3284], ["Si", 0.5049, 0.7531, 0.3256], ["Si", 0.7466, 0.4901, 0.3264], ["Si", 0.125, 0.125, 0.2858], ["Si", 0.375, 0.375, 0.2858], ["Si", 0.125, 0.625, 0.2858], ["Si", 0.375, 0.875, 0.2858], ["Si", 0.625, 0.125, 0.2858], ["Si", 0.875, 0.375, 0.2858], ["Si", 0.625, 0.625, 0.2858], ["Si", 0.875, 0.875, 0.2858], ["Si", 0.0, 0.0, 0.2449], ["Si", 0.25, 0.25, 0.2449], ["Si", 0.0, 0.5, 0.2449], ["Si", 0.25, 0.75, 0.2449], ["Si", 0.5, 0.0, 0.2449], ["Si", 0.75, 0.25, 0.2449], ["Si", 0.5, 0.5, 0.2449], ["Si", 0.75, 0.75, 0.2449], ["Si", 0.125, 0.375, 0.2041], ["Si", 0.375, 0.125, 0.2041], ["Si", 0.125, 0.875, 0.2041], ["Si", 0.375, 0.625, 0.2041], ["Si", 0.625, 0.375, 0.2041], ["Si", 0.875, 0.125, 0.2041], ["Si", 0.625, 0.875, 0.2041], ["Si", 0.875, 0.625, 0.2041], ["Si", 0.0, 0.25, 0.1633], ["Si", 0.25, 0.0, 0.1633], ["Si", 0.0, 0.75, 0.1633], ["Si", 0.25, 0.5, 0.1633], ["Si", 0.5, 0.25, 0.1633], ["Si", 0.75, 0.0, 0.1633], ["Si", 0.5, 0.75, 0.1633], ["Si", 0.75, 0.5, 0.1633], ["Si", 0.125, 0.125, 0.1225], ["Si", 0.375, 0.375, 0.1225], ["Si", 0.125, 0.625, 0.1225], ["Si", 0.375, 0.875, 0.1225], ["Si", 0.625, 0.125, 0.1225], ["Si", 0.875, 0.375, 0.1225], ["Si", 0.625, 0.625, 0.1225], ["Si", 0.875, 0.875, 0.1225], ["Si", 0.0042, 0.9977, 0.0813], ["Si", 0.2534, 0.2494, 0.0807], ["Si", 0.0043, 0.4965, 0.082], ["Si", 0.2539, 0.7487, 0.0791], ["Si", 0.4978, 0.0022, 0.08], ["Si", 0.7499, 0.2492, 0.0813], ["Si", 0.4957, 0.504, 0.0818], ["Si", 0.7464, 0.7526, 0.0852], ["Si", 0.1284, 0.3734, 0.0393], ["Si", 0.3839, 0.1344, 0.0369], ["Si", 0.1342, 0.8788, 0.0382], ["Si", 0.3762, 0.6224, 0.036], ["Si", 0.6238, 0.3808, 0.0432], ["Si", 0.8753, 0.1219, 0.0413], ["Si", 0.6197, 0.8653, 0.0426], ["Si", 0.8774, 0.6323, 0.0479], ["Si", 0.0149, 0.2304, 0.0007], ["Si", 0.232, 0.0355, 0.9982], ["Si", 0.9836, 0.7624, 0.0048], ["Si", 0.2726, 0.4722, 0.9962], ["Si", 0.4966, 0.2832, 0.9962], ["Si", 0.7736, 0.9623, 0.0072], ["Si", 0.5267, 0.7251, 0.9957], ["Si", 0.7351, 0.5304, 0.0091], ["Si", 0.4732, 0.3411, 0.8528], ["O", 0.0182, 0.1556, 0.5859], ["O", 0.2247, 0.784, 0.8264], ["O", 0.3598, 0.8807, 0.8944], ["O", 0.3212, 0.8675, 0.512], ["Si", 0.9804, 0.9298, 0.8865], ["O", 0.607, 0.336, 0.6425], ["O", 0.0851, 0.7517, 0.5558], ["O", 0.5451, 0.2654, 0.7314], ["O", 0.4765, 0.0401, 0.5273], ["O", 0.9498, 0.0988, 0.7979], ["Si", 0.9736, 0.1779, 0.8401], ["Si", 0.9256, 0.497, 0.6327], ["O", 0.8213, 0.5955, 0.7556], ["O", 0.6152, 0.5816, 0.7201], ["O", 0.4006, 0.4334, 0.566], ["O", 0.9486, 0.7544, 0.7167], ["O", 0.8217, 0.4738, 0.9748], ["Si", 0.4763, 0.2661, 0.6386], ["O", 0.8039, 0.2377, 0.6093], ["Si", 0.2549, 0.9778, 0.9082], ["O", 0.6183, 0.9508, 0.6612], ["O", 0.1131, 0.9269, 0.9102], ["O", 0.2228, 0.3744, 0.7549], ["O", 0.552, 0.2584, 0.8831], ["O", 0.6068, 0.5863, 0.4208], ["O", 0.6452, 0.3713, 0.5653], ["Si", 0.7241, 0.9792, 0.9189], ["O", 0.0781, 0.116, 0.4336], ["O", 0.4023, 0.4072, 0.4207], ["Si", 0.1629, 0.1681, 0.4697], ["O", 0.8705, 0.1164, 0.5244], ["O", 0.9981, 0.366, 0.6302], ["O", 0.2229, 0.506, 0.6878], ["Si", 0.0511, 0.6065, 0.5578], ["O", 0.8814, 0.8662, 0.9932], ["O", 0.4657, 0.7077, 0.4765], ["O", 0.7291, 0.1197, 0.9042], ["O", 0.4605, 0.1532, 0.6688], ["O", 0.8717, 0.2805, 0.8251], ["O", 0.5279, 0.4773, 0.8595], ["Si", 0.1083, 0.7206, 0.8516], ["O", 0.2346, 0.1778, 0.8022], ["O", 0.8398, 0.864, 0.6547], ["O", 0.1356, 0.6678, 0.8964], ["Si", 0.3131, 0.5537, 0.5688], ["Si", 0.0053, 0.8352, 0.5258], ["O", 0.9461, 0.9919, 0.7166], ["Si", 0.7185, 0.861, 0.5414], ["O", 0.5112, 0.7923, 0.7093], ["O", 0.2309, 0.289, 0.4534], ["O", 0.8875, 0.9839, 0.4535], ["O", 0.1198, 0.1306, 0.9878], ["Si", 0.2324, 0.2123, 0.8495], ["O", 0.7691, 0.3494, 0.9122], ["Si", 0.1845, 0.5045, 0.7343], ["O", 0.5305, 0.0227, 0.7318], ["O", 0.9422, 0.5777, 0.5245], ["Si", 0.0111, 0.1134, 0.5396], ["O", 0.9555, 0.2809, 0.9588], ["O", 0.5192, 0.7119, 0.8717], ["Si", 0.9479, 0.2275, 0.6223], ["O", 0.0004, 0.5843, 0.6024], ["Si", 0.8834, 0.397, 0.9393], ["O", 0.6357, 0.6234, 0.988], ["Si", 0.6802, 0.5587, 0.7631], ["O", 0.2902, 0.1156, 0.5525], ["O", 0.4926, 0.2953, 0.8072], ["Si", 0.8421, 0.1976, 0.7837], ["O", 0.0401, 0.5282, 0.7392], ["O", 0.4854, 0.7703, 0.9511], ["O", 0.2924, 0.0053, 0.9547], ["O", 0.4458, 0.5901, 0.6679], ["O", 0.9662, 0.1583, 0.6643], ["Si", 0.6028, 0.288, 0.775], ["O", 0.369, 0.3654, 0.6467], ["Si", 0.2198, 0.2244, 0.7561], ["Si", 0.5563, 0.6689, 0.6859], ["O", 0.6953, 0.1761, 0.7864], ["O", 0.3275, 0.3214, 0.8613], ["O", 0.0251, 0.6857, 0.9652], ["Si", 0.513, 0.6083, 0.8371], ["O", 0.4792, 0.2726, 0.5197], ["O", 0.2018, 0.5223, 0.956], ["Si", 0.8686, 0.8729, 0.7032], ["O", 0.0602, 0.9735, 0.5296], ["O", 0.5975, 0.1069, 0.4164], ["Si", 0.3293, 0.0137, 0.5179], ["O", 0.0913, 0.2559, 0.8555], ["Si", 0.8005, 0.0625, 0.4854], ["O", 0.2774, 0.5723, 0.6152], ["Si", 0.5232, 0.4002, 0.54], ["O", 0.9065, 0.5517, 0.6771], ["Si", 0.7009, 0.853, 0.6358], ["O", 0.7, 0.9939, 0.9664], ["O", 0.793, 0.6812, 0.4598], ["O", 0.7874, 0.4779, 0.616], ["O", 0.9621, 0.0698, 0.8727], ["Si", 0.9727, 0.1372, 0.7122], ["O", 0.1166, 0.5981, 0.8224], ["O", 0.1319, 0.6193, 0.4092], ["Si", 0.6601, 0.2464, 0.9153], ["O", 0.2679, 0.0662, 0.4771], ["Si", 0.7107, 0.3542, 0.6083], ["O", 0.8635, 0.8296, 0.54], ["O", 0.102, 0.1759, 0.7317], ["O", 0.5892, 0.2477, 0.959], ["O", 0.614, 0.6281, 0.8013], ["Si", 0.0861, 0.5892, 0.9339], ["O", 0.331, 0.1585, 0.7337], ["O", 0.0075, 0.7635, 0.4819], ["O", 0.4027, 0.6609, 0.5512], ["O", 0.7032, 0.9656, 0.5057], ["O", 0.3825, 0.3754, 0.9821], ["O", 0.6303, 0.7443, 0.5321], ["O", 0.3773, 0.5991, 0.8183], ["Si", 0.331, 0.5071, 0.655], ["O", 0.8712, 0.2214, 0.7364], ["O", 0.6792, 0.4141, 0.7742], ["O", 0.0874, 0.2024, 0.5096], ["O", 0.9842, 0.4884, 0.919], ["Si", 0.3771, 0.8229, 0.469], ["O", 0.995, 0.8178, 0.854], ["O", 0.606, 0.9117, 0.8999], ["O", 0.261, 0.095, 0.8784], ["O", 0.4772, 0.1988, 0.5953], ["Si", 0.926, 0.6355, 0.4792], ["Si", 0.5979, 0.9138, 0.7082], ["O", 0.734, 0.8788, 0.7258], ["O", 0.6926, 0.8899, 0.5888], ["Si", 0.4914, 0.8176, 0.9044], ["Si", 0.5163, 0.6587, 0.5191], ["O", 0.7592, 0.1862, 0.4602], ["Si", 0.248, 0.651, 0.8029], ["O", 0.8518, 0.9054, 0.9103], ["O", 0.4543, 0.9294, 0.4464], ["Si", 0.4663, 0.1481, 0.7167], ["O", 0.5553, 0.5162, 0.5116], ["O", 0.2628, 0.7842, 0.4424], ["O", 0.6468, 0.7162, 0.6491], ["Si", 0.9275, 0.6075, 0.7217], ["Si", 0.4364, 0.1653, 0.5511], ["O", 0.2506, 0.6221, 0.7556], ["O", 0.1801, 0.5369, 0.5467], ["O", 0.968, 0.5202, 0.4509]]}, "structure_after_r2scan": {"lattice_angstrom": [[10.88, 0.0, 0.0], [0.0, 10.88, 0.0], [0.0, 0.0, 33.313]], "sites_fractional": [["Si", 0.9834, 0.026, 0.4137], ["Si", 0.2999, 0.3137, 0.4076], ["Si", 0.0254, 0.529, 0.4043], ["Si", 0.2261, 0.7392, 0.399], ["Si", 0.5084, 0.0042, 0.4045], ["Si", 0.7168, 0.2082, 0.4111], ["Si", 0.5073, 0.5074, 0.3974], ["Si", 0.727, 0.689, 0.4147], ["Si", 0.1315, 0.3782, 0.3678], ["Si", 0.3701, 0.132, 0.3702], ["Si", 0.1049, 0.8879, 0.37], ["Si", 0.3767, 0.6358, 0.3617], ["Si", 0.6317, 0.3655, 0.3675], ["Si", 0.8655, 0.1271, 0.3667], ["Si", 0.6333, 0.8591, 0.3727], ["Si", 0.8707, 0.6198, 0.3663], ["Si", 0.0009, 0.251, 0.3277], ["Si", 0.2437, 0.0043, 0.3289], ["Si", 0.9944, 0.7533, 0.3271], ["Si", 0.2498, 0.5023, 0.3248], ["Si", 0.4995, 0.2462, 0.3267], ["Si", 0.7474, 0.992, 0.3277], ["Si", 0.5079, 0.7564, 0.3252], ["Si", 0.7501, 0.4938, 0.3259], ["Si", 0.125, 0.125, 0.2858], ["Si", 0.375, 0.375, 0.2858], ["Si", 0.125, 0.625, 0.2858], ["Si", 0.375, 0.875, 0.2858], ["Si", 0.625, 0.125, 0.2858], ["Si", 0.875, 0.375, 0.2858], ["Si", 0.625, 0.625, 0.2858], ["Si", 0.875, 0.875, 0.2858], ["Si", 0.0, 0.0, 0.2449], ["Si", 0.25, 0.25, 0.2449], ["Si", 0.0, 0.5, 0.2449], ["Si", 0.25, 0.75, 0.2449], ["Si", 0.5, 0.0, 0.2449], ["Si", 0.75, 0.25, 0.2449], ["Si", 0.5, 0.5, 0.2449], ["Si", 0.75, 0.75, 0.2449], ["Si", 0.125, 0.375, 0.2041], ["Si", 0.375, 0.125, 0.2041], ["Si", 0.125, 0.875, 0.2041], ["Si", 0.375, 0.625, 0.2041], ["Si", 0.625, 0.375, 0.2041], ["Si", 0.875, 0.125, 0.2041], ["Si", 0.625, 0.875, 0.2041], ["Si", 0.875, 0.625, 0.2041], ["Si", 0.0, 0.25, 0.1633], ["Si", 0.25, 0.0, 0.1633], ["Si", 0.0, 0.75, 0.1633], ["Si", 0.25, 0.5, 0.1633], ["Si", 0.5, 0.25, 0.1633], ["Si", 0.75, 0.0, 0.1633], ["Si", 0.5, 0.75, 0.1633], ["Si", 0.75, 0.5, 0.1633], ["Si", 0.125, 0.125, 0.1225], ["Si", 0.375, 0.375, 0.1225], ["Si", 0.125, 0.625, 0.1225], ["Si", 0.375, 0.875, 0.1225], ["Si", 0.625, 0.125, 0.1225], ["Si", 0.875, 0.375, 0.1225], ["Si", 0.625, 0.625, 0.1225], ["Si", 0.875, 0.875, 0.1225], ["Si", 0.0047, 0.9976, 0.0813], ["Si", 0.2546, 0.2479, 0.0805], ["Si", 0.0058, 0.4951, 0.0821], ["Si", 0.2544, 0.7486, 0.0793], ["Si", 0.4987, 0.0011, 0.08], ["Si", 0.7506, 0.2486, 0.0815], ["Si", 0.4964, 0.5033, 0.0819], ["Si", 0.7474, 0.7515, 0.0853], ["Si", 0.1288, 0.3713, 0.039], ["Si", 0.3852, 0.1324, 0.0361], ["Si", 0.1355, 0.8786, 0.0381], ["Si", 0.3775, 0.6226, 0.0361], ["Si", 0.625, 0.3797, 0.0434], ["Si", 0.8759, 0.1219, 0.0412], ["Si", 0.6212, 0.8646, 0.0425], ["Si", 0.8793, 0.6312, 0.0483], ["Si", 0.0173, 0.2267, 0.0004], ["Si", 0.2336, 0.0335, 0.9972], ["Si", 0.9849, 0.7617, 0.0054], ["Si", 0.2749, 0.4707, 0.9971], ["Si", 0.4978, 0.2835, 0.9964], ["Si", 0.7764, 0.9609, 0.0076], ["Si", 0.5317, 0.7218, 0.9964], ["Si", 0.7379, 0.5283, 0.0099], ["Si", 0.4826, 0.3394, 0.8505], ["O", 0.0269, 0.1742, 0.5829], ["O", 0.221, 0.7868, 0.8274], ["O", 0.3652, 0.8744, 0.8942], ["O", 0.3283, 0.8822, 0.5112], ["Si", 0.9818, 0.9265, 0.885], ["O", 0.6112, 0.3519, 0.6383], ["O", 0.0911, 0.7697, 0.5546], ["O", 0.5619, 0.2767, 0.7288], ["O", 0.4792, 0.0629, 0.5233], ["O", 0.9638, 0.0998, 0.7934], ["Si", 0.9842, 0.1734, 0.837], ["Si", 0.9293, 0.5126, 0.6307], ["O", 0.8326, 0.6059, 0.7559], ["O", 0.6305, 0.5917, 0.7198], ["O", 0.4141, 0.4545, 0.5683], ["O", 0.9569, 0.7626, 0.715], ["O", 0.8263, 0.4665, 0.9769], ["Si", 0.4816, 0.2797, 0.6359], ["O", 0.8118, 0.2507, 0.6082], ["Si", 0.2612, 0.9746, 0.9064], ["O", 0.6271, 0.959, 0.6595], ["O", 0.1182, 0.9273, 0.9061], ["O", 0.2285, 0.3817, 0.7546], ["O", 0.5593, 0.2598, 0.8818], ["O", 0.6114, 0.5926, 0.4213], ["O", 0.6535, 0.3753, 0.5615], ["Si", 0.728, 0.9808, 0.9194], ["O", 0.0789, 0.1303, 0.4306], ["O", 0.4073, 0.4144, 0.4196], ["Si", 0.1647, 0.1801, 0.4667], ["O", 0.8745, 0.1318, 0.5231], ["O", 0.0037, 0.3827, 0.628], ["O", 0.2336, 0.517, 0.6881], ["Si", 0.0593, 0.6243, 0.5575], ["O", 0.8827, 0.8645, 0.9927], ["O", 0.4686, 0.7181, 0.4759], ["O", 0.7325, 0.1208, 0.9042], ["O", 0.4751, 0.1659, 0.6662], ["O", 0.8879, 0.2813, 0.8218], ["O", 0.5326, 0.4772, 0.8561], ["Si", 0.1086, 0.7165, 0.8527], ["O", 0.2425, 0.1777, 0.7993], ["O", 0.8485, 0.8709, 0.6524], ["O", 0.1383, 0.665, 0.8972], ["Si", 0.3236, 0.5731, 0.5701], ["Si", 0.0115, 0.8501, 0.5234], ["O", 0.961, 0.0002, 0.7118], ["Si", 0.7253, 0.876, 0.5395], ["O", 0.5244, 0.8015, 0.709], ["O", 0.2359, 0.3, 0.4517], ["O", 0.8925, 0.9955, 0.453], ["O", 0.1206, 0.127, 0.9863], ["Si", 0.2432, 0.2067, 0.8472], ["O", 0.7718, 0.3503, 0.9126], ["Si", 0.191, 0.5122, 0.7341], ["O", 0.5416, 0.0344, 0.7295], ["O", 0.952, 0.5926, 0.5241], ["Si", 0.0161, 0.1289, 0.5369], ["O", 0.9581, 0.2759, 0.9582], ["O", 0.53, 0.7094, 0.8728], ["Si", 0.9571, 0.2431, 0.6197], ["O", 0.0055, 0.6042, 0.6022], ["Si", 0.8865, 0.3946, 0.9402], ["O", 0.6405, 0.6208, 0.9875], ["Si", 0.6919, 0.5664, 0.7632], ["O", 0.2901, 0.1301, 0.549], ["O", 0.508, 0.2929, 0.8051], ["Si", 0.8583, 0.2014, 0.78], ["O", 0.0458, 0.5334, 0.7364], ["O", 0.4909, 0.7679, 0.9515], ["O", 0.2926, 0.005, 0.953], ["O", 0.4587, 0.5947, 0.6694], ["O", 0.9817, 0.1714, 0.6609], ["Si", 0.6184, 0.2939, 0.773], ["O", 0.3733, 0.376, 0.6461], ["Si", 0.2312, 0.2315, 0.7541], ["Si", 0.5685, 0.6772, 0.6858], ["O", 0.7115, 0.1807, 0.7822], ["O", 0.3368, 0.3177, 0.8578], ["O", 0.0279, 0.6863, 0.9656], ["Si", 0.5207, 0.6123, 0.8366], ["O", 0.4713, 0.296, 0.5178], ["O", 0.2048, 0.5214, 0.9567], ["Si", 0.8798, 0.8819, 0.7006], ["O", 0.065, 0.9889, 0.527], ["O", 0.6041, 0.1118, 0.4173], ["Si", 0.3333, 0.029, 0.5145], ["O", 0.1017, 0.2461, 0.8547], ["Si", 0.805, 0.0778, 0.4839], ["O", 0.2894, 0.5918, 0.6166], ["Si", 0.5286, 0.4163, 0.5392], ["O", 0.9057, 0.5622, 0.6757], ["Si", 0.7089, 0.8609, 0.6341], ["O", 0.7042, 0.9958, 0.9667], ["O", 0.7993, 0.6909, 0.459], ["O", 0.7936, 0.4913, 0.6122], ["O", 0.9609, 0.0626, 0.8676], ["Si", 0.9881, 0.1456, 0.7083], ["O", 0.1247, 0.5945, 0.8233], ["O", 0.1392, 0.6237, 0.4095], ["Si", 0.6631, 0.2472, 0.9155], ["O", 0.2665, 0.0745, 0.4739], ["Si", 0.7179, 0.3662, 0.6049], ["O", 0.8698, 0.8448, 0.5377], ["O", 0.1178, 0.1814, 0.7278], ["O", 0.5877, 0.2479, 0.9582], ["O", 0.6224, 0.6333, 0.8009], ["Si", 0.0885, 0.5877, 0.9351], ["O", 0.3463, 0.1749, 0.7313], ["O", 0.0145, 0.7752, 0.4802], ["O", 0.4119, 0.6799, 0.5517], ["O", 0.7072, 0.9824, 0.505], ["O", 0.3849, 0.3759, 0.9817], ["O", 0.6374, 0.76, 0.53], ["O", 0.3854, 0.6124, 0.8175], ["Si", 0.3407, 0.5187, 0.6552], ["O", 0.8874, 0.2296, 0.733], ["O", 0.6929, 0.4211, 0.7734], ["O", 0.0898, 0.2175, 0.5064], ["O", 0.9863, 0.4875, 0.9202], ["Si", 0.3808, 0.8334, 0.468], ["O", 0.9905, 0.8079, 0.8547], ["O", 0.6102, 0.9123, 0.9005], ["O", 0.2751, 0.0883, 0.875], ["O", 0.4752, 0.2133, 0.5926], ["Si", 0.9329, 0.6466, 0.4782], ["Si", 0.6091, 0.9241, 0.7067], ["O", 0.7467, 0.8928, 0.7238], ["O", 0.7005, 0.8994, 0.5874], ["Si", 0.498, 0.8157, 0.9051], ["Si", 0.5224, 0.6746, 0.5185], ["O", 0.7663, 0.2011, 0.4583], ["Si", 0.2518, 0.6562, 0.8039], ["O", 0.8564, 0.9084, 0.9108], ["O", 0.4582, 0.9391, 0.4454], ["Si", 0.4808, 0.1613, 0.7141], ["O", 0.5627, 0.5326, 0.5117], ["O", 0.2655, 0.7927, 0.4423], ["O", 0.6549, 0.7246, 0.6481], ["Si", 0.9339, 0.6161, 0.7204], ["Si", 0.4335, 0.1844, 0.548], ["O", 0.2526, 0.6302, 0.7563], ["O", 0.1903, 0.5553, 0.5484], ["O", 0.9742, 0.5294, 0.4508]]}, "definitions": "The barrier for holes is the channel's valence edge less the insulator's, and that for electrons is the insulator's conduction edge less the channel's. By our own rule, the glass's valence edge passes over one filled level for every 20 anions, which in oxides usually puts it 0.2 to 0.7 eV under the highest, and with nitrogen can put it further. Its conduction edge passes over up to as many empty levels that are spread over fewer than ten atoms.", "notes_on_the_results": {"why_null": "The main method's barriers for holes are left null, as their mean misses the measurements on this pair by over 1 eV. So are any other method's that miss by as much, and any estimate that is made from them."}, "run_times": ["r²SCAN and HSE06 on the channel's crystal in our DFT code (8 atoms): 26 s on 16 vCPUs (Intel Xeon).", "melt, quench and vibrations of the glass with PET-MAD, 6 runs (117 atoms): 2,438 to 2,602 s each on 4 vCPUs (AMD EPYC).", "r²SCAN relaxation of the glass in our DFT code, 6 runs (117 atoms): 114 to 294 s each on 16 vCPUs (AMD EPYC, Intel Xeon).", "levels of the glass in our DFT code, once with HSE06 and twice with dielectric-dependent PBE0, 6 runs (117 atoms): 205 to 374 s each on 16 vCPUs (AMD EPYC, Intel Xeon).", "melt and quench of the insulator on the channel with PET-MAD, 10 runs (233 atoms): 681 to 1,278 s each on 16 vCPUs (AMD EPYC, Intel Xeon).", "r²SCAN relaxation of the stack in our DFT code, 10 runs (233 atoms): 61 to 306 s each on 16 vCPUs (AMD EPYC, Intel Xeon)."]}